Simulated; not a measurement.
{"formula": "Ti13Sn3", "space_group": "Amm2", "property": "relaxed structure and formation energy", "method": {"name": "r²SCAN", "program": "dft", "known_error": "On alloys and other crystals with few anions or none in our tests, it missed measured formation enthalpies by 0.05 eV per atom and volumes by 1.5% on average. Its competing phases and elements may have used any of our builds. Put on one zero, their energies agreed within 0.13 meV per atom in nine of ten, but about one magnetic run in fifty ended in another state."}, "notes": ["A learned potential took the relaxation's first steps, and DFT finished it. No distortion of lower symmetry was looked for, except any that an order of spins or orbitals brings, so the crystal may be unstable against one.", "The values with spin–orbit coupling rest on a further run, with no atom moved and the spins started along c. All the others leave it out.", "The hull is built from a list of measured and predicted phases of these elements, in the same method. Most of those were relaxed by a learned potential and then loosely by DFT, which in a few left the potential's cell as it was.", "In our tests the cohesive energies of 22 transition metals missed by 0.4 eV per atom on average, and a compound carries its elements' errors in proportion.", "The states at the Fermi level are averaged over about 0.1 eV.", "A label such as Ti1 counts that element's sites, in the structure's order.", "The formation energy is relative to ω-Ti (lower in r²SCAN than its usual form) and grey Sn.", "r²SCAN puts grey tin, the reference for Sn, about 0.1 eV per atom too far below white tin, the metal (against the real difference in Mehl et al., arXiv:2010.07168). So a metal's formation energy can be about 0.1 eV too high for each Sn atom, as our fit to measured intermetallics also finds, with a wide scatter. That changes its energy above the hull only where elemental Sn is a competing phase.", "r²SCAN can give a metal moments that are too large, or that the real one lacks, and can choose the wrong order."], "values": {"formation_energy_eV_per_atom": -0.226, "energy_above_hull_meV_per_atom": 32, "cohesive_energy_eV_per_atom": 4.64, "band_gap_eV": 0.0, "states_at_fermi_level_per_eV_per_atom": 0.67, "unenhanced_sommerfeld_coefficient_mJ_per_K2_per_mol_of_atoms": 1.58, "density_g_per_cm3": 5.68, "volume_Å3_per_atom": 17.86, "magnetic_order": "antiferromagnetic", "kind_of_order_is_decided_in_this_method": true, "net_moment_μB_per_formula_unit": 0.0, "formation_energy_with_spin_orbit_eV_per_atom": -0.226, "band_gap_with_spin_orbit_eV": 0.0, "states_at_fermi_level_with_spin_orbit_per_eV_per_atom": 0.67, "dimensions_of_bonding": 3, "is_polar": true, "nearest_neighbours_Å": {"Ti–Ti": 2.75, "Ti–Sn": 2.85}, "neighbours": {"Ti1": "2 Sn at 2.85 Å and 10 Ti at 2.87 to 3.08 Å [anticuboctahedron]", "Ti2": "12 Ti at 2.81 to 3.20 Å [anticuboctahedron]", "Ti3": "4 Sn (2 at 2.86 and 2 at 2.87 Å) and 8 Ti (2 at 2.98, 4 at 3.00 and 2 at 3.03 Å) [anticuboctahedron]", "Ti4": "9 Ti at 2.82 to 3.02 Å and 3 Sn (2 at 2.86 and 1 at 2.91 Å) [anticuboctahedron]", "Ti5": "10 Ti at 2.75 to 3.20 Å and 2 Sn at 2.98 Å [anticuboctahedron]", "Ti6": "8 Ti at 2.77 to 3.03 Å and 4 Sn (1 at 2.95, 2 at 2.97 and 1 at 3.05 Å) [anticuboctahedron]", "Ti7": "9 Ti at 2.75 to 3.02 Å and 3 Sn (1 at 2.94, 1 at 2.98 and 1 at 3.06 Å) [anticuboctahedron]", "Sn1 and Sn2": "12 Ti at 2.85 to 3.06 Å [anticuboctahedron]"}, "lowest_mixture_of_other_formulas": [{"formula": "Ti3Sn", "space_group": "Pm-3n", "share_of_atoms": 0.75, "formation_energy_eV_per_atom": -0.344, "structure_is_by_analogy": true}, {"formula": "Ti", "share_of_atoms": 0.25}], "energy_above_that_mixture_meV_per_atom": 32}, "structure": {"cell": {"a": 9.466, "b": 5.722, "c": 10.554}, "sites": [["Ti", "2a", 0, 0, 0], ["Ti", "2a", 0, 0, 0.4847], ["Ti", "2b", 0.5, 0, 0.0016], ["Ti", "4c", 0.2426, 0, 0.6402], ["Ti", "4d", 0, 0.2439, 0.7572], ["Ti", "4e", 0.5, 0.2424, 0.7466], ["Ti", "8f", 0.2469, 0.2441, 0.894], ["Sn", "2b", 0.5, 0, 0.4887], ["Sn", "4c", 0.2482, 0, 0.1524]], "relaxed_in": "r²SCAN", "before_relaxation": {"source": "a calculated one from the Alexandria database", "space_group": "Amm2", "cell": {"a": 9.437, "b": 5.75, "c": 10.504}, "sites": [["Ti", "2a", 0, 0, 0], ["Ti", "2a", 0, 0, 0.4871], ["Ti", "2b", 0.5, 0, 0.0057], ["Ti", "4c", 0.242, 0, 0.6467], ["Ti", "4d", 0, 0.2442, 0.7567], ["Ti", "4e", 0.5, 0.244, 0.7516], ["Ti", "8f", 0.2464, 0.2444, 0.9001], ["Sn", "2b", 0.5, 0, 0.4946], ["Sn", "4c", 0.2484, 0, 0.1571]]}}, "notes_on_the_results": {"notes": ["Another structure of this formula, one built by analogy with a form of Ti₁₃Pb₃, in space group Pmm2, lies 1 meV per atom below the crystal, which counts as a tie, and has nearly the same volume."]}, "run_times": {"relaxation_and_ground_state": ["The learned potential PET-MAD, first guess at the structure, which DFT may not use (16 atoms): 14 s on 4 vCPUs (AMD EPYC).", "r²SCAN single point, 34 runs (spin-polarised): from 89 s (16 atoms, 32 k-points) to 31 min (16 atoms, 120 k-points, light settings) on 4 vCPUs, summing to 5.0 h.", "r²SCAN single point, 26 runs (spin-polarised, light settings): from 39 s (16 atoms, 120 k-points) to 8.9 min (32 atoms, 60 k-points) on 16 vCPUs, summing to 1.7 h.", "r²SCAN single point, 8 runs (16 atoms, 120 k-points, spin-polarised, light settings): 14 s to 2.5 min each on one H100 GPU, summing to 6.7 min.", "r²SCAN relaxation, 2 runs (spin-polarised, 7 steps): 2.0 min (16 atoms, 128 k-points) and 2.4 min (32 atoms, 72 k-points) on 16 vCPUs (AMD EPYC).", "r²SCAN single point, 3 runs (16 atoms, 120 k-points, light settings): from 25 s to 93 s (spin-polarised) on 4 vCPUs, summing to 2.8 min.", "r²SCAN single point, 2 runs (spin-polarised): 6 s (16 atoms, 400 k-points) and 8 s (32 atoms, 200 k-points) on one H100 GPU.", "r²SCAN single point, with its SCF unconverged, 14 runs (spin-polarised, light settings): from 8.0 min to 46 min (both of those: 16 atoms, 120 k-points) on 4 vCPUs, summing to 3.7 h.", "r²SCAN single point with band energies (32 atoms, 200 k-points, bands at 111 k-points, spin-polarised): 4.6 min on 16 vCPUs (AMD EPYC).", "r²SCAN single point with density of states (32 atoms, 45 k-points, 360-point k-mesh for the density of states, spin-polarised): 1.9 min on 16 vCPUs (AMD EPYC).", "r²SCAN+SOC single point with density of states (32 atoms, 45 k-points, 360-point k-mesh for the density of states): 79 s on one H100 GPU.", "Together these used 65 vCPU-hours and 8.3 min of an H100."]}}